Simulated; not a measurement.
{"formula": "Pd2Ag5Au4", "space_group": "P2/m", "property": "Bader charges", "method": {"name": "r²SCAN, with Bader's analysis of the density", "program": "our DFT code", "known_error": "In our tests on over 100 crystals, our DFT code's and VASP's mean charges of an element differed by 0.01 e in the median, and by about 0.3 e at most, in perchlorates, where our DFT code's match a calculation with all the electrons."}, "notes": ["A Bader charge is not an oxidation state: in a salt it's usually smaller, and in an alloy it also counts how the atoms share the space.", "Our own script averages the atoms' charges, and gives any maximum of the density on a bond between two like atoms of a non-metal or metalloid to those atoms.", "Electrons between the atoms, as in an electride, count as an atom's unless the density has a maximum there.", "The values leave out spin–orbit coupling."], "structure": {"cell": {"a": 7.294, "b": 2.821, "c": 9.286, "beta": 94.58}, "sites": [["Pd", "2m", 0.4309, 0, 0.3624], ["Ag", "1a", 0, 0, 0], ["Ag", "2m", 0.0557, 0, 0.3079], ["Ag", "2m", 0.3155, 0, 0.8426], ["Au", "2n", 0.2309, 0.5, 0.5664], ["Au", "2n", 0.3179, 0.5, 0.1132]], "relaxed_in": "r²SCAN", "starting_structure": "a calculated one from the Alexandria database"}, "values": {"mean_charges_e": {"Pd": -0.02, "Ag": 0.18, "Au": -0.22}, "mean_basin_volumes_Å3": {"Pd": 15.5, "Ag": 16.7, "Au": 19.0}}, "ground_state": {"method": "r²SCAN", "program": "our DFT code", "energy_above_hull_meV_per_atom": 61, "magnetic_order": "none"}, "run_times": {"this_property": ["Our DFT code, r²SCAN single point with Bader charges (11 atoms, 462 k-points): 21 s on 16 vCPUs (AMD EPYC)."]}}